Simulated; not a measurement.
{"formula": "MgNiSn2", "space_group": "Cmmm", "property": "Bader charges", "method": {"name": "r²SCAN, with Bader's analysis of the density", "program": "our DFT code", "known_error": "In our tests on over 100 crystals, our DFT code's and VASP's mean charges of an element differed by 0.01 e in the median, and by about 0.3 e at most, in perchlorates, where our DFT code's match a calculation with all the electrons."}, "notes": ["A Bader charge is not an oxidation state: in a salt it's usually smaller, and in an alloy it also counts how the atoms share the space.", "Our own script averages the atoms' charges, and gives any maximum of the density on a bond between two like atoms of a non-metal or metalloid to those atoms.", "Electrons between the atoms, as in an electride, count as an atom's unless the density has a maximum there.", "The values leave out spin–orbit coupling.", "The remaining notes are on the crystal's structure and ground state.", "r²SCAN puts grey tin, the reference for Sn, about 0.1 eV per atom too far below white tin, the metal (against the real difference in Mehl et al., arXiv:2010.07168). So a metal's formation energy can be about 0.1 eV too high for each Sn atom, as our fit to measured intermetallics also finds, with a wide scatter. That changes its energy above the hull only where elemental Sn is a competing phase."], "structure": {"cell": {"a": 4.582, "b": 11.903, "c": 3.102}, "sites": [["Mg", "2a", 0, 0, 0], ["Ni", "2c", 0.5, 0, 0.5], ["Sn", "4i", 0, 0.327, 0]], "relaxed_in": "r²SCAN", "starting_structure": "a calculated one from the Alexandria database"}, "values": {"mean_charges_e": {"Mg": 1.48, "Ni": -1.21, "Sn": -0.14}, "mean_basin_volumes_Å3": {"Mg": 7.7, "Ni": 22.5, "Sn": 27.2}}, "ground_state": {"method": "r²SCAN", "program": "our DFT code", "energy_above_hull_meV_per_atom": 87, "magnetic_order": "none"}, "notes_on_the_results": {"notes": ["The remaining notes are on the crystal's structure and ground state.", "The crystal's relaxation began in space group Cmcm with 8 atoms in the primitive cell, and ended within 0.03 Å of the higher symmetry of space group Cmmm."]}, "run_times": {"this_property": ["Our DFT code, r²SCAN single point with Bader charges (4 atoms, 2,400 k-points): 38 s on 4 vCPUs (Intel Xeon)."]}}